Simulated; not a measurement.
{"formula": "ZrCuAg2", "space_group": "Pmm2", "property": "plasma frequency and Fermi velocity", "method": {"name": "r²SCAN", "program": "The DFT code and BoltzTraP2 26.3.1", "known_error": "In our tests on 28 metals, its plasma frequencies missed the measured ones by 13% in the median and were mostly too high, most of all in the magnets Fe and FeSn, at 1.7 and 2.6 times the measured."}, "notes": ["BoltzTraP2 interpolated the bands from 476 irreducible k-points. The sums over the Fermi surface are at 300 K, without spin–orbit coupling. The plasma frequency is Drude's, unscreened. All electrons are taken to have one mean free path λ, which isn't calculated. Correlations that make electrons heavier are left out."], "values": {"plasma_frequency_eV": 4.24, "rms_fermi_velocity_1e5_m_per_s": 5.16, "resistivity_times_mean_free_path_1e-16_ohm_m2": 14.6, "lowest_plasma_frequency_eV": 2.7, "highest_plasma_frequency_eV": 5.64, "resistivity_times_mean_free_path_along_best_axis_1e-16_ohm_m2": 8.78, "resistivity_times_mean_free_path_along_worst_axis_1e-16_ohm_m2": 33.1}, "structure": {"cell": {"a": 2.953, "b": 3.339, "c": 6.983}, "sites": [["Zr", "1a", 0, 0, 0], ["Cu", "1d", 0.5, 0.5, 0.2406], ["Ag", "1a", 0, 0, 0.4509], ["Ag", "1d", 0.5, 0.5, 0.7049]], "relaxed_in": "r²SCAN", "starting_structure": "a calculated one from the Alexandria database"}, "ground_state": {"method": "r²SCAN", "program": "dft", "energy_above_hull_meV_per_atom": 102, "magnetic_order": "none"}, "notes_on_the_results": {"notes": ["The plasma frequency is 5.64 eV along a, 3.86 along b and 2.70 along c, with a root mean square of 4.24. On their own k-mesh, these sums have 0.44 states per eV and atom at the Fermi level.", "The resistivity times λ is 8.78 × 10⁻¹⁶ Ω m² along a, 16.1 along b and 33.1 along c, with a harmonic mean of 14.6."]}, "run_times": {"this_property": ["r²SCAN single point with band energies, 3 runs (4 atoms, 648 k-points): from 27 s (bands at 320 k-points) to 35 s (bands at 476 k-points) on 4 vCPUs (Intel Xeon), summing to 91 s.", "BoltzTraP2, band interpolation and Boltzmann transport, 2 runs (4 atoms, 5 bands): 9 s (195 irreducible k-points) and 9 s (476 irreducible k-points) on 4 vCPUs (AMD EPYC).", "Together these used 7.3 vCPU-minutes."]}}